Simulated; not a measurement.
{"formula": "CdSiP2", "space_group": "I-42d", "property": "relaxed structure and ground state", "method": {"name": "r²SCAN0", "program": "dft", "in_general": "The crystal is relaxed with density functional theory in a plane-wave PAW code, using r²SCAN0, a hybrid of r²SCAN with a quarter of exact exchange, with spin. DFT starts from a learned potential's guess (PET-MAD or PET-OMat) where that lies near the starting structure, and from the starting structure too where the guess goes far. A few collinear magnetic orders are tried wherever a moment survives, and the relaxation keeps the starting symmetry unless such an order lowers it. All this is at 0 K, for perfectly ordered crystals, without zero-point energy, spin–orbit coupling, a Hubbard U or long-range dispersion forces. Here r²SCAN relaxes each crystal first and searches its magnetic orders. r²SCAN0 then relaxes it again on a coarser k-mesh, and its energy is corrected to the usual mesh by the change that r²SCAN shows between the two. In HSE06, where we tested it, that leaves an error of about 2 meV per atom in an insulator, and up to 20 in a metal. Where both functionals give a crystal no moments and a gap of over 0.15 eV, and r²SCAN shows that the coarser mesh displaces its structure, that is corrected in the same way."}, "values": {"volume_Å3_per_atom": 21.02, "density_g_per_cm3": 4.0, "formation_energy_eV_per_atom": -0.321, "band_gap_eV": 2.79, "least_direct_gap_eV": 2.79, "magnetic_order": "none"}, "structure": {"cell": {"a": 5.675, "c": 10.442}, "sites": [["Cd", "4a", 0, 0, 0], ["Si", "4b", 0, 0, 0.5], ["P", "8d", 0.2967, 0.25, 0.125]], "relaxed_in": "r²SCAN0", "starting_structure": "a calculated one from the Open Quantum Materials Database", "before_relaxation": {"space_group": "I-42d", "cell": {"a": 5.714, "c": 10.494}, "sites": [["Cd", "4a", 0, 0, 0], ["Si", "4b", 0, 0, 0.5], ["P", "8d", 0.296, 0.25, 0.125]]}}, "notes_on_the_results": {"notes": ["Relaxed CdSiP₂: space group I-42d, 8 atoms in the primitive cell, 21.02 Å³ per atom, 4.00 g/cm³", "Neighbours: Cd has 4 P at 2.56 Å [CdP₄ tetrahedron, angles 105 to 119°]. Si has 4 P at 2.25 Å [SiP₄ tetrahedron]. P has 2 Si at 2.25 Å (118° apart) and 2 Cd at 2.56 Å. The shortest Cd–Cd distance is 3.86 Å, Cd–Si 3.86 Å and Si–Si 3.86 Å.", "Formation energy: −0.321 eV per atom, from hcp Cd (space group P6_3/mmc), Si (space group Fd-3m) and black P (space group Cmce; measured enthalpies start from red P or else from white P, which lies higher).", "Magnetism: no moments.", "r²SCAN had relaxed the crystal to 21.24 Å³ per atom.", "Band gap (r²SCAN0): 2.79 eV, direct, at Γ. On this structure r²SCAN's gap is 1.59 eV, and direct."]}, "run_times": {"this_calculation": ["r²SCAN single point, 4 runs (8 atoms): from 5 s (32 k-points) to 17 s (75 k-points, spin-polarised) on 4 vCPUs (Intel Xeon), summing to 38 s.", "r²SCAN relaxation (8 atoms, 75 k-points, 3 steps): 11 s on 4 vCPUs (Intel Xeon).", "r²SCAN0 relaxation (8 atoms, 32 k-points, 4 steps): 42 s on 16 vCPUs (AMD EPYC).", "r²SCAN single point with band energies, 2 runs (8 atoms, 75 k-points): 7 s (bands at 3 k-points) and 18 s (bands at 50 k-points) on 4 vCPUs (Intel Xeon).", "r²SCAN0 single point with band energies (8 atoms, 75 k-points, bands at 1 k-point): 18 s on 16 vCPUs (AMD EPYC).", "Together these used 21 vCPU-minutes."]}}